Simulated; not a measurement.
{"formula": "LaScS3", "space_group": "Pnma", "property": "electric field gradients and quadrupole couplings", "method": {"name": "r²SCAN", "program": "dft", "known_error": "In our tests on 74 crystals, 83 quadrupole couplings of various elements lay typically 10% from the measured ones, and within 25% four times in five, though small ones can be far off."}, "notes": ["The gradients are for atoms at rest. Vzz is the tensor's principal value of largest size. A coupling is the size of eQVzz/h, for the isotope's tabulated quadrupole moment Q (Stone, IAEA, INDC(NDS)-0833, 2021). A site's number counts its element's sites in the structure's order."], "caution": "Some of these results are doubtful; see the notes after them.", "values": {"sites": {"La": {"Vzz_1e21_V_per_m2": -4.34, "asymmetry": 0.51, "isotope": "139La", "quadrupole_coupling_size_MHz": 21.6, "highest_NQR_line_MHz": 4.51}, "Sc": {"Vzz_1e21_V_per_m2": -2.15, "asymmetry": 0.87, "Vzz_axis": "towards a neighbouring S", "isotope": "45Sc", "quadrupole_coupling_size_MHz": 11.4, "highest_NQR_line_MHz": 2.25}, "S1": {"Vzz_1e21_V_per_m2": -3.9, "asymmetry": 0.86, "isotope": "33S", "quadrupole_coupling_size_MHz": 6.54, "highest_NQR_line_MHz": 3.65}, "S2": {"Vzz_1e21_V_per_m2": -3.72, "asymmetry": 0.02, "isotope": "33S", "quadrupole_coupling_size_MHz": 6.24, "highest_NQR_line_MHz": 3.12}, "S3": {"Vzz_1e21_V_per_m2": -0.88, "asymmetry": 0.49, "isotope": "33S", "quadrupole_coupling_size_MHz": 1.48, "highest_NQR_line_MHz": 0.769}}}, "structure": {"cell": {"a": 8.124, "b": 3.952, "c": 13.515}, "sites": [["La", "4c", 0.0825, 0.25, 0.1735], ["Sc", "4c", 0.3393, 0.25, 0.9457], ["S", "4c", 0.1924, 0.25, 0.7836], ["S", "4c", 0.3413, 0.25, 0.5149], ["S", "4c", 0.481, 0.25, 0.113]], "relaxed_in": "r²SCAN", "starting_structure": "a calculated one from the Alexandria database"}, "ground_state": {"method": "r²SCAN", "program": "dft", "energy_above_hull_meV_per_atom": 33, "magnetic_order": "none"}, "notes_on_the_results": {"notes": ["Where the asymmetry is near 1, Vzz's sign and axis say little.", "The remaining notes are on the crystal's structure and ground state.", "The crystal lies 33 meV per atom above another structure of this formula, one from the Materials Project in space group Pnma too but with its atoms arranged differently.", "At its size, the gap in r²SCAN is typically 20 to 40% too narrow, by our tests, and can be under half the real one."]}, "run_times": {"this_property": ["r²SCAN single point with electric field gradients (20 atoms, 84 k-points): 25 s on 4 vCPUs (AMD EPYC)."]}}